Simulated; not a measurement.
{"formula": "ZrCoGa", "space_group": "P-62m", "property": "surface energy and work function", "of": {"face": "(1 0 -1 0)", "termination": "half a plane of ZrCoGa, with Ga at 1.61 Å beneath it as cut"}, "method": {"name": "r²SCAN on a slab", "program": "dft", "known_error": "In our r²SCAN tests on four faces of Fe and Ni, work functions were 0.25 to 1.0 eV too low, and Fe's mean surface energy matched measurement; other magnets' are untested."}, "notes": ["Those differ slightly, which adds to the error of any difference between the runs, and can by itself fail a check.", "The slab was started in the crystal's magnetic order, and no other was tried at the face.", "The surface stress is rough: in our test on one face of a metal, it went from 0.8 to 1.9 N/m with the mesh and the thickness.", "The moments are sizes, for each element's outermost atoms, however deep those lie. Each is within a sphere whose radius is about 0.4 of its atom's shortest bond, so a change in that bond at the face changes the value by that alone.", "The cut leaves half of one plane on each side, and a face that ends in a whole plane can have very different values.", "The slab is bare and stoichiometric. A learned potential (PET-OMat) chose its cut and starting positions, from which r²SCAN relaxed it. A reconstruction may have been missed, and no other thickness was tried.", "The remaining notes are on the crystal's structure and ground state.", "r²SCAN puts the magnetic metals Cr, Fe and Co too low in energy beside many of their compounds, so one that has been made can seem unstable, most of all where that element is among its competing phases.", "r²SCAN can give a metal moments that are too large, or that the real one lacks, and can choose the wrong order."], "caution": "The crystal's structure or ground state is in some doubt; see the notes after the results.", "structure": {"cell": {"a": 7.006, "c": 3.277}, "sites": [["Zr", "3f", 0.3998, 0, 0], ["Co", "1a", 0, 0, 0], ["Co", "2d", "1/3", "2/3", 0.5], ["Ga", "3g", 0.7348, 0, 0.5]], "relaxed_in": "r²SCAN", "starting_structure": "a calculated one from the Materials Project", "slab": {"atoms": 36, "thickness_A": 12.1, "surface_cell": {"a": 3.28, "b": 14.01, "gamma": 90.0}}}, "values": {"surface_energy_J_per_m2": 2.1, "work_function_eV": 3.98, "tensile_surface_stress_averaged_over_directions_N_per_m": 0.9, "outer_atoms_move_out_from_slab_middle_A": {"Ga": 0.12, "Co": -0.16, "Zr": -0.26}, "moment_within_spheres_of_topmost_atoms_μB": {"Co": 1.48}, "their_moment_within_spheres_in_the_crystal_μB": {"Co": 0.95}}, "ground_state": {"method": "r²SCAN", "program": "dft", "energy_above_hull_meV_per_atom": 5, "magnetic_order": "ferrimagnetic", "kind_of_order_is_decided_in_this_method": false}, "notes_on_the_results": {"notes": ["The cut breaks 17.4 Zr–Co (2.70 to 2.80 Å), 17.4 Zr–Ga (2.96 to 2.97 Å) and 13.1 Co–Ga (2.48 to 2.61 Å) bonds per nm², for the two new faces together.", "Another cut of this face gives 2.07 J/m², as the mean of its two sides.", "Another cut of this face gives 2.12 J/m², as the mean of its two sides.", "The remaining notes are on the crystal's structure and ground state.", "The magnetic order is undecided, since most of the net moment is that of Co spins, alone or in chains or layers, on which the other spins' couplings largely cancel, and no order was obtained that differs only in that these alternate."]}, "run_times": {"this_property": ["The learned potential PET-OMat, first guess at the structure, which DFT may not use (9 atoms): 7 s on 4 vCPUs (Intel Xeon).", "The learned potential PET-OMat, screening and relaxations of candidate slabs, 3 runs (at most 96 atoms): from 48 s (1 face) to 2.7 min (10 faces) on 16 vCPUs, summing to 5.7 min.", "r²SCAN relaxation in a fixed cell (45 atoms, 25 k-points, spin-polarised, cell with vacuum, 8 steps): 11 min on 16 vCPUs (Intel Xeon 6975P-C).", "r²SCAN single point (45 atoms, 49 k-points, spin-polarised, cell with vacuum): 88 min on 16 vCPUs (Intel Xeon).", "r²SCAN single point (9 atoms, 1,615 k-points, spin-polarised): 15 min on 4 vCPUs (Intel Xeon Platinum 8488C).", "r²SCAN single point (9 atoms, 1,372 k-points, spin-polarised): 1.7 min on 16 vCPUs (AMD EPYC).", "r²SCAN relaxation in a fixed cell, 5 runs (spin-polarised, cell with vacuum): from 2.0 min (18 atoms, 66 k-points, 6 steps) to 13 min (72 atoms, 18 k-points, 8 steps) on 16 vCPUs (AMD EPYC), summing to 24 min.", "r²SCAN single point, 8 runs (spin-polarised): from 78 s (9 atoms, 1,496 k-points) to 14 min (72 atoms, 45 k-points, cell with vacuum) on 16 vCPUs (AMD EPYC), summing to 33 min.", "Together these used 44 vCPU-hours.", "These runs were for 6 cuts of its faces together."]}}